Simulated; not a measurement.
{"formula": "In2Se2S", "space_group": "C2/m", "property": "spin–orbit splittings at the band edges", "method": {"name": "r²SCAN with spin–orbit coupling", "program": "dft", "known_error": "In our tests on 11 semiconductors with no atom heavier than tellurium, r²SCAN's split-off energies were typically 5% under the measured ones (in Carrier and Wei, arXiv:cond-mat/0403409), while its gaps are usually too narrow, and its spin splittings have had only one test against measurement (Sakano et al., arXiv:1205.3005)."}, "notes": ["The bands, and so the gap, were made self-consistent with spin–orbit coupling, with no atom moved.", "The crystal has an inversion, which with time reversal keeps every level twofold, so no band's spins are split.", "Coordinates of k are in the reciprocal axes of the conventional cell.", "The remaining notes are on the crystal's structure and ground state.", "The gap in r²SCAN+rVV10 is typically 20 to 30% too narrow, by our tests."], "caution": "The crystal's structure or ground state is in some doubt; see the notes after the results.", "structure": {"cell": {"a": 20.118, "b": 3.967, "c": 6.797, "beta": 88.14}, "sites": [["In", "4i", 0.1189, 0, 0.4444], ["In", "4i", 0.3357, 0, -0.0011], ["Se", "4i", 0.1009, 0, 0.8141], ["Se", "4i", 0.4396, 0, 0.7226], ["S", "4i", 0.2209, 0, 0.2099]], "relaxed_in": "r²SCAN+rVV10", "starting_structure": "a calculated one from the Alexandria database"}, "values": {"r²SCAN_gap_without_the_coupling_eV": 1.59, "r²SCAN_gap_with_the_coupling_eV": 1.58, "valence_top_at": "near k = (0.51, 0.19, −0.16)", "conduction_bottom_at": "Γ", "valence_spin_splitting_meV": 0, "valence_spin_splitting_coefficient_α_eV_Å": 0, "conduction_spin_splitting_meV": 0, "conduction_spin_splitting_coefficient_α_eV_Å": 0}, "ground_state": {"method": "r²SCAN+rVV10", "program": "dft", "energy_above_hull_meV_per_atom": 45, "magnetic_order": "none"}, "notes_on_the_results": {"notes": ["Without the coupling, neither edge is a threefold level that lies clear of the other bands, so no split-off energy is given.", "The remaining notes are on the crystal's structure and ground state.", "The crystal's relaxation moved far from the starting structure."]}, "run_times": {"this_property": ["r²SCAN single point, 2 runs (10 atoms): 8 s (36 k-points) and 16 s (144 k-points) on 4 vCPUs (AMD EPYC).", "r²SCAN single point with band energies (10 atoms, 36 k-points, bands at 99 k-points): 9 s on 16 vCPUs (AMD EPYC).", "r²SCAN single point with band energies, 2 runs (10 atoms, 36 k-points): 8 s (bands at 15 k-points) and 17 s (bands at 59 k-points) on 4 vCPUs (AMD EPYC).", "r²SCAN+SOC single point with band energies (10 atoms, 36 k-points, with a search for the band edges over many further k-points): 14 s on 16 vCPUs (AMD EPYC).", "Together these used 9.4 vCPU-minutes."]}}